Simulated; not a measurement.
{"formula": "BAs", "space_group": "F-43m", "property": "surface energy and band edges", "of": {"face": "(1 1 0)", "termination": "BAs, with BAs at 1.69 Å beneath it as cut"}, "method": {"name": "r²SCAN on a slab, with HSE06 for the band edges that are marked so", "program": "dft", "known_error": "In our tests on ten faces, ionisation energies were on average 0.4 eV off in HSE06 and 0.8 in r²SCAN, and up to 1.1 and 1.7 too low (MgO), and seven faces' affinities 0.3 and 0.4 eV off on average, and up to 0.9 and 1.2; the surface energy is untested."}, "notes": ["The band edges are the crystal's own, and leave out the face's states in the gap.", "The cut breaks 12.4 B–As (2.07 Å) bonds per nm², for the two new faces together.", "The slab is bare and stoichiometric. A learned potential (PET-OMat) chose its cut and starting positions, from which r²SCAN relaxed it, with its middle held. A reconstruction may have been missed.", "The remaining notes are on the crystal's structure and ground state.", "The gap in r²SCAN is typically 20 to 30% too narrow, by our tests."], "values": {"surface_energy_J_per_m2": 1.6, "ionisation_energy_eV": 5.2, "electron_affinity_eV": 3.83, "ionisation_energy_hse06_eV": 5.45, "electron_affinity_hse06_eV": 3.62, "gap_at_face_eV": 0.48, "empty_surface_states_below_conduction_bottom_eV": 0.9, "tensile_surface_stress_averaged_over_directions_N_per_m": 0.4, "outer_atoms_move_out_from_slab_middle_A": {"B": -0.37, "As": 0.17}}, "structure": {"cell": {"a": 4.784}, "sites": [["B", "4a", 0, 0, 0], ["As", "4c", 0.25, 0.25, 0.25]], "relaxed_in": "r²SCAN", "starting_structure": "a measured one from the Crystallography Open Database", "slab": {"atoms": 24, "thickness_A": 20.3, "surface_cell": {"a": 3.38, "b": 4.78, "gamma": 90.0}}}, "ground_state": {"method": "r²SCAN", "program": "dft", "energy_above_hull_meV_per_atom": 19, "magnetic_order": "none"}, "run_times": {"this_property": ["The learned potential PET-OMat, first guess at the structure, which DFT may not use (2 atoms): 9 s on 4 vCPUs (Intel Xeon).", "The learned potential PET-OMat, screening and relaxations of candidate slabs, 5 runs (at most 128 atoms): from 32 s (1 face) to 97 s (7 faces) on 16 vCPUs, summing to 4.8 min.", "r²SCAN relaxation in a fixed cell (18 atoms, 20 k-points, cell with vacuum, 4 steps): 95 s on 4 vCPUs (Intel Xeon).", "r²SCAN relaxation in a fixed cell, 4 runs (cell with vacuum): from 56 s (24 atoms, 35 k-points, 4 steps) to 8.9 min (40 atoms, 64 k-points, 4 steps) on 16 vCPUs, summing to 13 min.", "r²SCAN single point, 14 runs: from 2 s (2 atoms, 324 k-points) to 2.8 min (28 atoms, 36 k-points, cell with vacuum) on 4 vCPUs, summing to 9.3 min.", "r²SCAN single point, 7 runs: from 12 s (16 atoms, 256 k-points, cell with vacuum) to 7.1 min (60 atoms, 80 k-points, cell with vacuum) on 16 vCPUs, summing to 13 min.", "r²SCAN single point with band energies, 2 runs (cell with vacuum): 28 s (24 atoms, 54 k-points, bands at 37 k-points) and 1.7 min (40 atoms, 144 k-points, bands at 17 k-points) on 16 vCPUs (AMD EPYC).", "r²SCAN single point with band energies, 2 runs (2 atoms, bands at 1 k-point): 2 s (8×8×8 k-mesh) and 2 s (6×6×6 k-mesh) on 4 vCPUs (Intel Xeon).", "HSE06 single point with band energies (2 atoms, 8×8×8 k-mesh, bands at 2 k-points): 7 s on 16 vCPUs (Intel Xeon).", "HSE06 single point, 2 runs (cell with vacuum): 51 s (18 atoms, 20 k-points) and 5.4 min (28 atoms, 25 k-points) on 16 vCPUs (AMD EPYC).", "Together these used 11 vCPU-hours.", "These runs were for 5 cuts of its faces together."]}}